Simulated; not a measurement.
{"formula": "BaMnB2O5", "space_group": "P2_1/c", "property": "phonon spectrum", "method": {"name": "harmonic phonons by finite displacements in r²SCAN+U", "program": "The DFT code for the forces and phonopy 4.13 for the interpolation, with our own scripts for the force constants and sums", "known_error": "In our tests of r²SCAN on magnetic insulators, mostly with a U, the highest optical frequency at Γ, without any longitudinal shift, was typically 1% from the measured one and at worst 35% (17 crystals), and the entropy, which lacks the spins' part, up to 22% too low (4)."}, "notes": ["The force constants are from frozen waves at 8 distinct wavevectors, on a superlattice that is at least 13 Å across.", "The LO–TO splitting is from Born charges and ε∞ found by perturbation theory with PBEsol+U, on the crystal as relaxed in PBEsol+U, with a U of 3.9 eV on Mn, so the longitudinal modes and the highest frequency are less sure than the rest.", "The optical frequencies at Γ are without the shift of the longitudinal modes.", "The sums over the modes are given whether or not the crystal survives to each temperature, and leave out anharmonicity, thermal expansion and the spins' part.", "An instability between the calculated wavevectors could be missed, as could a weak one to a uniform strain.", "The Debye temperature is that of a Debye spectrum with the same mean frequency, and can lie far from the usual one, which rests on the sound waves.", "The dispersion's lines are in the reciprocal axes of the conventional cell, and run from Γ up to the wave that doubles the primitive cell. A point with * is interpolated, which is least sure for the lowest branches, and can make a real mode imaginary. At ζ = 0 the longitudinal modes have their shift for that direction. Only the lowest and the highest modes are listed, and … stands for the rest.", "Wavevectors q are in the reciprocal axes of the conventional cell.", "The remaining notes are on the crystal's structure and ground state.", "In our tests on oxides of divalent Mn or Ni, the gap in r²SCAN with a U was mostly too narrow, by up to 1.8 eV.", "r²SCAN+U can choose the wrong magnetic order, or give one to a crystal that really has none."], "structure": {"cell": {"a": 8.294, "b": 8.668, "c": 6.524, "beta": 92.74}, "sites": [["Ba", "4e", 0.1493, 0.0804, 0.224], ["Mn", "4e", 0.4681, 0.6882, 0.4702], ["B", "4e", 0.1792, 0.7171, 0.146], ["B", "4e", 0.2955, 0.0509, 0.6985], ["O", "4e", 0.0455, 0.7019, 0.594], ["O", "4e", 0.1737, 0.5538, 0.1233], ["O", "4e", 0.3232, 0.7183, 0.7188], ["O", "4e", 0.3305, 0.1693, 0.5724], ["O", "4e", 0.3608, 0.0299, 0.8906]], "relaxed_in": "r²SCAN+U (U = 1.7 eV on Mn)", "starting_structure": "a calculated one from the Materials Cloud three-dimensional crystals database, as copied in the data set Massive Atomic Diversity"}, "values": {"has_imaginary_modes": false, "highest_frequency_cm-1": 1460, "optical_frequencies_at_gamma_cm-1": [76, 82, 84, 85, 93, 93, 95, 103, 105, 106, 107, 118, 123, 132, 132, 139, 141, 153, 153, 157, 157, 159, 167, 167, 169, 173, 174, 182, 183, 184, 188, 199, 203, 207, 214, 215, 217, 219, 225, 228, 228, 254, 264, 269, 272, 274, 284, 291, 297, 304, 307, 330, 342, 367, 374, 410, 417, 458, 463, 474, 485, 496, 499, 511, 518, 612, 613, 614, 617, 624, 624, 630, 630, 704, 704, 734, 734, 736, 737, 742, 743, 818, 823, 824, 826, 984, 985, 986, 987, 1113, 1116, 1130, 1153, 1227, 1231, 1243, 1261, 1346, 1355, 1357, 1360, 1371, 1391, 1397, 1414], "highest_longitudinal_frequency_at_gamma_cm-1": 1460, "frequencies_at_zone_boundary_cm-1": {"q = (0, 1/2, 0)": [49, 49, 53, 53, 88, 88, 89, 89, 98, 98, 104, 104, 108, 108, 113, 113, 130, 130, 146, 146, 152, 152, 157, 157, 159, 159, 170, 170, 180, 180, 184, 184, 189, 189, 195, 195, 209, 209, 219, 219, 229, 229, 245, 245, 254, 254, 258, 258, 287, 287, 289, 289, 318, 318, 332, 332, 372, 372, 414, 414, 464, 464, 478, 478, 505, 505, 513, 513, 614, 614, 620, 620, 625, 625, 632, 632, 704, 704, 733, 733, 737, 737, 742, 742, 819, 819, 825, 825, 984, 984, 986, 986, 1119, 1119, 1182, 1182, 1229, 1229, 1250, 1250, 1355, 1355, 1366, 1366, 1381, 1381, 1415, 1415], "q = (1/2, 0, 0)": [50, 54, 55, 63, 81, 82, 89, 90, 91, 101, 102, 104, 106, 108, 115, 117, 127, 130, 139, 145, 152, 152, 156, 161, 165, 168, 170, 172, 175, 182, 182, 183, 184, 186, 199, 202, 204, 208, 209, 217, 217, 220, 224, 235, 255, 263, 270, 273, 282, 292, 300, 305, 308, 313, 330, 359, 373, 386, 409, 419, 462, 463, 470, 485, 498, 498, 510, 520, 611, 612, 613, 621, 622, 628, 630, 630, 703, 706, 734, 736, 737, 738, 742, 743, 821, 823, 823, 824, 982, 986, 986, 987, 1114, 1126, 1128, 1141, 1228, 1246, 1259, 1262, 1343, 1349, 1350, 1367, 1382, 1410, 1416, 1434], "q = (0, 0, 1/2)": [58, 58, 68, 68, 77, 77, 84, 84, 97, 97, 111, 111, 115, 115, 127, 127, 129, 129, 141, 141, 146, 146, 153, 153, 164, 164, 172, 172, 176, 176, 190, 190, 196, 196, 198, 198, 207, 207, 224, 224, 226, 226, 239, 239, 258, 258, 270, 270, 276, 276, 289, 289, 314, 314, 318, 318, 397, 397, 401, 401, 460, 460, 478, 478, 504, 504, 512, 512, 609, 609, 617, 617, 625, 625, 633, 633, 727, 727, 731, 731, 737, 737, 737, 737, 821, 821, 825, 825, 983, 983, 987, 987, 1114, 1114, 1138, 1138, 1230, 1230, 1252, 1252, 1358, 1358, 1362, 1362, 1378, 1378, 1427, 1427], "q = (1/2, 1/2, 0)": [63, 63, 69, 69, 74, 74, 80, 80, 92, 92, 100, 100, 115, 115, 121, 121, 129, 129, 149, 149, 149, 149, 159, 159, 165, 165, 172, 172, 178, 178, 185, 185, 187, 187, 190, 190, 209, 209, 219, 219, 226, 226, 238, 238, 254, 254, 255, 255, 287, 287, 298, 298, 315, 315, 336, 336, 372, 372, 414, 414, 460, 460, 485, 485, 506, 506, 511, 511, 614, 614, 618, 618, 623, 623, 632, 632, 704, 704, 733, 733, 737, 737, 742, 742, 823, 823, 823, 823, 984, 984, 987, 987, 1124, 1124, 1144, 1144, 1240, 1240, 1252, 1252, 1342, 1342, 1366, 1366, 1389, 1389, 1428, 1428], "q = (0, 1/2, 1/2)": [66, 66, 76, 76, 81, 81, 83, 83, 93, 93, 100, 100, 108, 108, 130, 130, 133, 133, 138, 138, 147, 147, 151, 151, 168, 168, 179, 179, 180, 180, 182, 182, 192, 192, 198, 198, 217, 217, 220, 220, 234, 234, 238, 238, 258, 258, 263, 263, 279, 279, 280, 280, 312, 312, 319, 319, 399, 399, 399, 399, 462, 462, 471, 471, 507, 507, 512, 512, 615, 615, 618, 618, 625, 625, 630, 630, 729, 729, 730, 730, 734, 734, 737, 737, 822, 822, 823, 823, 983, 983, 987, 987, 1121, 1121, 1140, 1140, 1232, 1232, 1251, 1251, 1354, 1354, 1370, 1370, 1380, 1380, 1421, 1421], "q = (1/2, 0, 1/2)": [67, 67, 74, 74, 77, 77, 84, 84, 93, 93, 103, 103, 115, 115, 125, 125, 136, 136, 142, 142, 147, 147, 153, 153, 167, 167, 174, 174, 178, 178, 187, 187, 193, 193, 205, 205, 206, 206, 211, 211, 226, 226, 241, 241, 258, 258, 267, 267, 281, 281, 282, 282, 317, 317, 321, 321, 395, 395, 401, 401, 464, 464, 473, 473, 505, 505, 512, 512, 609, 609, 616, 616, 628, 628, 630, 630, 726, 726, 729, 729, 736, 736, 740, 740, 821, 821, 825, 825, 984, 984, 987, 987, 1116, 1116, 1134, 1134, 1230, 1230, 1253, 1253, 1354, 1354, 1366, 1366, 1375, 1375, 1430, 1430], "q = (1/2, 1/2, 1/2)": [74, 74, 74, 74, 78, 78, 83, 83, 92, 92, 103, 103, 104, 104, 131, 131, 134, 134, 142, 142, 146, 146, 154, 154, 172, 172, 179, 179, 184, 184, 187, 187, 194, 194, 195, 195, 207, 207, 212, 212, 225, 225, 241, 241, 257, 257, 267, 267, 279, 279, 281, 281, 314, 314, 318, 318, 399, 399, 400, 400, 466, 466, 466, 466, 508, 508, 514, 514, 615, 615, 616, 616, 627, 627, 629, 629, 726, 726, 730, 730, 735, 735, 737, 737, 821, 821, 825, 825, 984, 984, 987, 987, 1127, 1127, 1128, 1128, 1230, 1230, 1253, 1253, 1350, 1350, 1369, 1369, 1381, 1381, 1426, 1426]}, "dispersion_cm-1": {"(ζ, 0, 0)": {"ζ = 0": [0, 0, 0, 76, 82, 84, 85, 93, 93, 95, 103, 105, 106, 107, 118, 125, 132, "…", 1360, 1371, 1397, 1414, 1438], "ζ = 1/4*": [27, 32, 52, 72, 75, 84, 87, 87, 91, 94, 102, 105, 106, 111, 117, "…", 1365, 1377, 1406, 1412, 1436], "ζ = 1/2": [50, 54, 55, 63, 81, 82, 89, 90, 91, 101, 102, 104, 106, 108, 115, "…", 1367, 1382, 1410, 1416, 1434]}, "(0, ζ, 0)": {"ζ = 0": [0, 0, 0, 76, 82, 84, 85, 93, 93, 95, 103, 106, 107, 109, 118, 123, 132, "…", 1360, 1391, 1397, 1398, 1414], "ζ = 1/4*": [27, 30, 53, 69, 74, 84, 87, 92, 93, 99, 100, 106, 109, 110, 115, "…", 1364, 1385, 1387, 1409, 1416], "ζ = 1/2": [49, 49, 53, 53, 88, 88, 89, 89, 98, 98, 104, 104, 108, 108, 113, 113, 130, 130, 146, 146, 152, 152, 157, 157, 159, 159, 170, 170, 180, 180, "…", 1250, 1250, 1355, 1355, 1366, 1366, 1381, 1381, 1415, 1415]}, "(0, 0, ζ)": {"ζ = 0": [0, 0, 0, 76, 82, 84, 85, 93, 93, 95, 103, 105, 106, 109, 118, 123, 132, "…", 1368, 1371, 1397, 1414, 1434], "ζ = 1/4*": [31, 36, 63, 74, 79, 81, 84, 87, 94, 97, 100, 105, 108, 115, 119, "…", 1367, 1372, 1391, 1419, 1432], "ζ = 1/2": [58, 58, 68, 68, 77, 77, 84, 84, 97, 97, 111, 111, 115, 115, 127, 127, 129, 129, 141, 141, 146, 146, 153, 153, 164, 164, 172, 172, 176, 176, "…", 1252, 1252, 1358, 1358, 1362, 1362, 1378, 1378, 1427, 1427]}}, "density_of_states": {"bin_width_cm-1": 100, "percent_of_modes": [10, 23, 15, 6, 6, 3, 7, 7, 4, 4, 0, 4, 4, 5, 2]}, "mean_frequency_cm-1": 501, "mean_frequency_by_element_cm-1": {"Ba": 103, "Mn": 201, "B": 893, "O": 484}, "debye_temperature_of_the_mean_frequency_K": 961, "widest_gap_cm-1": 155, "branch_groups": [{"branches": 60, "range_cm-1": [0, 419], "kinetic_energy_percent": {"O": 54, "Ba": 20, "Mn": 20}}, {"branches": 4, "range_cm-1": [457, 487], "kinetic_energy_percent": {"O": 87, "B": 11}}, {"branches": 4, "range_cm-1": [496, 520], "kinetic_energy_percent": {"O": 87, "B": 11}}, {"branches": 8, "range_cm-1": [608, 633], "kinetic_energy_percent": {"O": 81, "B": 19}}, {"branches": 8, "range_cm-1": [703, 743], "kinetic_energy_percent": {"B": 71, "O": 29}}, {"branches": 4, "range_cm-1": [818, 827], "kinetic_energy_percent": {"O": 84, "B": 16}}, {"branches": 4, "range_cm-1": [982, 987], "kinetic_energy_percent": {"O": 98}}, {"branches": 4, "range_cm-1": [1113, 1192], "kinetic_energy_percent": {"B": 63, "O": 36}}, {"branches": 4, "range_cm-1": [1226, 1263], "kinetic_energy_percent": {"B": 70, "O": 30}}, {"branches": 8, "range_cm-1": [1340, 1460], "kinetic_energy_percent": {"B": 73, "O": 27}}], "zero_point_energy_meV_per_atom": 93.2, "vibrational_free_energy_meV_per_atom": {"50 K": 93, "100 K": 91, "200 K": 82, "298 K": 66, "600 K": -14, "1000 K": -172}, "vibrational_entropy_J_per_K_mol_atoms": {"50 K": 1.5, "100 K": 5.3, "200 K": 12.7, "298 K": 18.5, "600 K": 31.8, "1000 K": 43.2}, "isochoric_heat_capacity_J_per_K_mol_atoms": {"50 K": 3.3, "100 K": 8.0, "200 K": 13.2, "298 K": 16.3, "600 K": 21.2, "1000 K": 23.3}, "isochoric_specific_heat_at_298_K_J_per_g_K": 0.5, "mean_on_site_force_constant_N_per_m": {"Ba": 104, "Mn": 163, "B": 619, "O": 331}, "rms_displacement_along_one_axis_at_298_K_Å": {"Ba": 0.089, "Mn": 0.087, "B": 0.087, "O": 0.101}, "rms_displacement_along_one_axis_at_0_K_Å": {"Ba": 0.037, "Mn": 0.044, "B": 0.054, "O": 0.061}, "rms_displacement_by_axis_at_298_K_Å": {"Ba": {"a": 0.09, "b": 0.086, "c": 0.09}, "Mn": {"a": 0.084, "b": 0.085, "c": 0.092}, "B": {"a": 0.086, "b": 0.08, "c": 0.094}, "O": {"a": 0.102, "b": 0.092, "c": 0.111}}}, "ground_state": {"method": "r²SCAN+U", "program": "dft", "energy_above_hull_meV_per_atom": 0, "magnetic_order": "antiferromagnetic"}, "notes_on_the_results": {"notes": ["The zone's boundary is listed only where a wave doubles the cell. The softest mode there has 56% of its kinetic energy on Ba, 23% on O and 16% on Mn.", "The forces are those of its calculated antiferromagnetic order at 0 K."]}, "run_times": {"this_property": ["r²SCAN+U single point, 247 runs (spin-polarised): from 23 s (36 atoms, 32 k-points) to 2.0 min (72 atoms, 16 k-points) on 16 vCPUs, summing to 3.4 h.", "PBEsol+U single point, 2 runs (36 atoms, spin-polarised): 18 s (24 k-points) and 33 s (90 k-points) on 16 vCPUs (AMD EPYC).", "PBEsol+U relaxation (36 atoms, 24 k-points, spin-polarised, 6 steps): 24 s on 16 vCPUs (AMD EPYC).", "PBEsol+U single point with band energies, 2 runs (36 atoms, 90 k-points, spin-polarised): 44 s (bands at 29 k-points) and 91 s (bands at 107 k-points) on 16 vCPUs (AMD EPYC).", "PBEsol+U DFPT permittivity and Born charges with their ground state (36 atoms, 24 k-points, further k-points of its own for the field's response, spin-polarised): 75 s on 16 vCPUs (AMD EPYC).", "phonopy, phonon spectrum and thermal properties from given force constants (36 atoms): 10 s on 4 vCPUs (AMD EPYC).", "phonopy, phonon density of states from given force constants (36 atoms): 4 s on 4 vCPUs (AMD EPYC).", "phonopy, phonon dispersion from given force constants (36 atoms): 2 s on 4 vCPUs (AMD EPYC).", "Together these used 55 vCPU-hours."]}}